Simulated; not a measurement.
{"formula": "CaPtAu3", "space_group": "Cmcm", "property": "Bader charges", "method": {"name": "r²SCAN, with Bader's analysis of the density", "program": "our DFT code", "known_error": "In our tests on over 100 crystals, our DFT code's and VASP's mean charges of an element differed by 0.01 e in the median, and by about 0.3 e at most, in perchlorates, where our DFT code's match a calculation with all the electrons."}, "notes": ["A Bader charge is not an oxidation state: in a salt it's usually smaller, and in an alloy it also counts how the atoms share the space.", "Our own script averages the atoms' charges, and gives any maximum of the density on a bond between two like atoms of a non-metal or metalloid to those atoms.", "Electrons between the atoms, as in an electride, count as an atom's unless the density has a maximum there.", "The values leave out spin–orbit coupling."], "structure": {"cell": {"a": 5.518, "b": 13.428, "c": 5.45}, "sites": [["Ca", "4c", 0, 0.4088, 0.25], ["Pt", "4a", 0, 0, 0], ["Au", "4c", 0, 0.8193, 0.25], ["Au", "8g", 0.2458, 0.6441, 0.25]], "relaxed_in": "r²SCAN", "starting_structure": "a calculated one from the Alexandria database"}, "values": {"mean_charges_e": {"Ca": 1.49, "Pt": -0.44, "Au": -0.35}, "mean_basin_volumes_Å3": {"Ca": 13.6, "Pt": 20.0, "Au": 22.5}}, "ground_state": {"method": "r²SCAN", "program": "our DFT code", "energy_above_hull_meV_per_atom": 57, "magnetic_order": "none"}, "run_times": {"this_property": ["Our DFT code, r²SCAN single point with Bader charges (10 atoms, 480 k-points): 46 s on 4 vCPUs (AMD EPYC)."]}}